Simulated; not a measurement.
{"material": "W₂B on 6H-SiC(0001)", "family": "contacts to silicon carbide", "design": {"semiconductor": "6H-SiC", "face": "(0001)", "contact": "W2B"}, "name": "W₂B on 6H-SiC(0001)", "semiconductor": "6H-SiC", "semiconductor_face": "(0001)", "contact": "W2B", "contact_structure": "relaxed from COD 1511333", "contact_space_group": "I4/mcm", "spin": "none, so any magnetic order is left out", "terminating_element": null, "segregated_element": null, "method": "Periodic cells of alternating semiconductor and contact, each with two interfaces and its own orientation of the contact, which takes the strain. The learned potential PET-MAD chose each cell's endings and arrangement. Our DFT code then relaxed all but the semiconductor's middle in r²SCAN (PAW, 480 eV). A barrier joins r²SCAN's Fermi level to the bulk's HSE06 band edges through the electrostatic potential in that middle, with spin–orbit coupling in the valence edge. It is the named face's, and the interface energy is the mean of that face's and the opposite one's. The interface energy is against the bulk semiconductor and the strained contact, whose strain energy is the learned potential's, at the chemical potentials given, which are in the middle of any range that is left free, and against the pure element for any added atoms. That with no reservoir has each cell at the potentials that favour it least, of those that the two crystals allow. A relaxation has settled once its forces are under 0.12 eV/Å and the next step promises under 0.03 eV, or once they are under 0.35 eV/Å and two steps have gained under 0.03 eV.", "check_against_measurements": {"summary": "This method failed its comparison with measurements on such contacts. Against 8 published barriers of cleanly laid or reacted contacts on bare 6H-SiC, it was 0.39 eV off (root mean square), and 0.18 eV too high on average. Seven more, on oxygen-covered 3C-SiC, were 0.71 eV too low. Over all 15, the difference between two contacts was 0.51 eV off, which is worse than the 0.41 eV of predicting none, and had the right sign in only 12 of 23 pairs that differ by 0.2 eV or more. Most compounds, and interface energies, are unchecked. The calculated gaps are 0.11 to 0.14 eV under the measured ones in Hara's thesis (Kyoto University). So these values are this method's, and aren't known to be a real contact's.", "properties": {}}, "notes": ["on this polar face the barrier is rough, as the potential's slope in the semiconductor's middle is followed in a straight line to the face", "every interface is clean and at 0 K; the search lets the outer 3 to 4 Å of each crystal mix, which for a reactive metal can take up most or all of the contact, as that may be only 11 Å thick", "the search is short and can miss the lowest arrangement, and the barriers have no image lowering or band bending", "the k-mesh is shifted to leave out the zone's centre, so states at a band's very edge aren't sampled; a negative barrier means that the Fermi level lies in the band, and its size is rough", "VASP supplied the band edges' small steps from the k-mesh to the true extrema, and the spin–orbit shift", "the search could add or remove outer atoms, so the element that meets the contact needn't be the one that usually ends this face"], "electron_barrier_eV": 1.01, "hole_barrier_eV": 1.9, "hse06_band_gap_eV": 2.91, "interface_energy_J_per_m2": 2.79, "interface_energy_with_no_reservoir_J_per_m2": 3.21, "values_are": "means over the cells", "cells_without_a_result": 0, "barrier_standard_error_eV": 0.17, "barrier_standard_error_is": "from these cells' scatter", "chemical_potentials_against_the_elements_eV": {"Si": -0.36, "C": -0.36, "W": -0.2, "B": -0.4}, "cells": [{"contact_face": "(112)", "contact_strains_percent": [1.7, 0.4], "area_angstrom2": 73.8, "formula": "C72B25Si81W47", "electron_barrier_eV": 0.85, "hole_barrier_eV": 2.06, "interface_energy_J_per_m2": 2.85, "rough_electron_barrier_at_the_opposite_face_eV": 1.17, "k_mesh": [4, 4, 1], "largest_force_eV_per_angstrom": 0.099, "relaxation_settled": true, "thickest_mixed_layer_angstrom": 0.0, "contact_atoms": 72, "contact_atoms_over_3.6_angstrom_from_the_semiconductors": 45, "structure_from_the_learned_potential": {"lattice_angstrom": [[9.23, 0.0, 0.0], [-4.615, 7.993, 0.0], [1.402, 1.036, 34.22]], "species": ["W", "W", "W", "W", "B", "B", "B", "B", "W", "W", "W", "W", "B", "B", "B", "B", "W", "W", "W", "W", "W", "W", "Si", "Si", "Si", "Si", "Si", "Si", "Si", "Si", "Si", "C", "C", "C", "C", "C", "C", "C", "C", "C", "Si", "Si", "Si", "Si", "Si", "Si", "Si", "Si", "Si", "C", "C", "C", "C", "C", "C", "C", "C", "C", "Si", "Si", "Si", "Si", "Si", "Si", "Si", "Si", "Si", "C", "C", "C", "C", "C", "C", "C", "C", "C", "Si", "Si", "Si", "Si", "Si", "Si", "Si", "Si", "Si", "C", "C", "C", "C", "C", "C", "C", "C", "C", "Si", "Si", "Si", "Si", "Si", "Si", "Si", "Si", "Si", "C", "C", "C", "C", "C", "C", "C", "C", "C", "Si", "Si", "Si", "Si", "Si", "Si", "Si", "Si", "Si", "C", "C", "C", "C", "C", "C", "C", "C", "C", "Si", "Si", "Si", "Si", "Si", "Si", "Si", "Si", "Si", "C", "C", "C", "C", "C", "C", "C", "C", "C", "Si", "Si", "Si", "Si", "Si", "Si", "Si", "Si", "Si", "C", "C", "C", "C", "C", "C", "C", "C", "C", "Si", "Si", "Si", "Si", "Si", "Si", "Si", "Si", "Si", "W", "W", "W", "W", "W", "B", "B", "B", "B", "B", "W", "W", "W", "W", "B", "B", "W", "B", "B", "W", "W", "W", "W", "W", "W", "W", "B", "B", "W", "W", "W", "W", "B", "B", "W", "W", "W", "W", "B", "B", "W", "W", "W", "W", "B", "B", "W", "W", "W", "W"], "cartesian_positions_angstrom": [[5.81, 2.405, -13.834], [1.156, 5.053, -13.836], [3.535, 6.403, -13.762], [3.443, 1.029, -13.761], [-0.594, 6.723, -13.657], [5.241, 4.755, -13.665], [1.724, 2.722, -13.68], [7.546, 0.742, -13.692], [-0.544, 2.707, -13.005], [-2.839, 6.683, -12.768], [3.49, 3.699, -12.551], [1.196, 7.705, -12.551], [6.93, 1.622, -12.036], [1.273, 3.689, -12.04], [4.618, 5.612, -11.826], [-1.026, 7.689, -11.833], [-0.457, 5.409, -11.662], [6.298, 3.97, -11.652], [8.631, 0.081, -11.591], [1.762, 1.44, -11.586], [4.701, 1.715, -11.205], [2.309, 5.668, -11.21], [-3.28, 7.442, -10.04], [4.3, 4.187, -9.948], [0.359, 7.221, -9.936], [-0.074, 1.914, -9.691], [-1.305, 4.055, -9.701], [1.352, 4.043, -9.663], [6.587, 1.752, -9.656], [2.978, 2.107, -9.546], [2.844, 7.339, -9.549], [-3.084, 7.119, -8.075], [4.575, 4.429, -7.983], [0.032, 7.13, -7.958], [-1.525, 4.425, -7.871], [0.02, 1.748, -7.802], [1.488, 4.401, -7.809], [6.207, 1.809, -7.795], [3.064, 1.788, -7.754], [3.077, 7.115, -7.754], [6.133, 5.327, -7.39], [-1.531, 7.975, -7.324], [3.055, 5.304, -7.267], [-0.011, 5.355, -7.258], [4.639, 2.68, -7.239], [-4.595, 7.978, -7.229], [6.144, 0.026, -7.194], [-1.508, 2.673, -7.153], [1.524, 2.652, -7.132], [0.015, -0.01, -5.343], [7.703, 2.669, -5.297], [6.141, 5.335, -5.432], [-1.544, 7.976, -5.397], [1.532, 2.662, -5.284], [-0.005, 5.345, -5.358], [1.527, 8.0, -5.319], [4.622, 2.673, -5.346], [3.073, 5.316, -5.362], [3.077, 7.096, -4.723], [6.152, 1.784, -4.702], [4.617, 4.447, -4.733], [-3.07, 7.093, -4.734], [0.003, 1.766, -4.69], [-1.546, 4.458, -4.73], [-0.01, 7.107, -4.717], [3.083, 1.766, -4.723], [1.532, 4.449, -4.712], [3.077, 7.105, -2.831], [6.153, 1.776, -2.831], [4.615, 4.441, -2.831], [-3.077, 7.105, -2.831], [0.0, 1.776, -2.831], [-1.538, 4.441, -2.831], [0.0, 7.105, -2.831], [3.077, 1.776, -2.831], [1.538, 4.441, -2.831], [1.538, 6.217, -2.204], [4.615, 0.888, -2.204], [3.077, 3.553, -2.204], [4.615, 6.217, -2.204], [7.692, 0.888, -2.204], [6.153, 3.553, -2.204], [-1.538, 6.217, -2.204], [1.538, 0.888, -2.204], [0.0, 3.553, -2.204], [1.538, 6.217, -0.317], [4.615, 0.888, -0.317], [3.077, 3.553, -0.317], [4.615, 6.217, -0.317], [7.692, 0.888, -0.317], [6.153, 3.553, -0.317], [-1.538, 6.217, -0.317], [1.538, 0.888, -0.317], [0.0, 3.553, -0.317], [0.0, 0.0, 0.314], [7.692, 2.664, 0.314], [6.153, 5.329, 0.314], [-1.538, 7.993, 0.314], [1.538, 2.664, 0.314], [0.0, 5.329, 0.314], [1.538, 7.993, 0.314], [4.615, 2.664, 0.314], [3.077, 5.329, 0.314], [0.0, 0.0, 2.206], [7.692, 2.664, 2.206], [6.153, 5.329, 2.206], [-1.538, 7.993, 2.206], [1.538, 2.664, 2.206], [0.0, 5.329, 2.206], [1.538, 7.993, 2.206], [4.615, 2.664, 2.206], [3.077, 5.329, 2.206], [1.538, 6.217, 2.831], [4.615, 0.888, 2.831], [3.077, 3.553, 2.831], [4.615, 6.217, 2.831], [7.692, 0.888, 2.831], [6.153, 3.553, 2.831], [-1.538, 6.217, 2.831], [1.538, 0.888, 2.831], [0.0, 3.553, 2.831], [1.544, 6.216, 4.724], [4.615, 0.895, 4.724], [3.073, 3.555, 4.723], [4.616, 6.212, 4.724], [7.689, 0.888, 4.735], [6.15, 3.557, 4.726], [-1.539, 6.218, 4.719], [1.54, 0.892, 4.727], [0.001, 3.55, 4.73], [3.086, 7.098, 5.349], [6.149, 1.788, 5.348], [4.604, 4.435, 5.35], [-3.08, 7.107, 5.336], [-0.001, 1.772, 5.353], [-1.538, 4.44, 5.34], [0.002, 7.107, 5.324], [3.079, 1.786, 5.349], [1.54, 4.442, 5.353], [0.007, 7.114, 7.206], [-3.079, 7.107, 7.227], [-1.538, 4.441, 7.235], [3.078, 1.793, 7.252], [6.149, 1.799, 7.254], [3.097, 7.088, 7.255], [1.537, 4.441, 7.26], [4.592, 4.428, 7.258], [-0.002, 1.765, 7.266], [6.169, 0.006, 7.803], [3.08, 0.009, 7.816], [6.128, 5.323, 7.823], [0.0, 5.348, 7.841], [-1.529, 2.668, 7.868], [-4.601, 7.983, 7.892], [1.53, 2.661, 7.884], [3.071, 5.316, 7.914], [4.604, 2.669, 7.921], [6.198, 0.025, 9.662], [6.103, 5.318, 9.679], [3.091, 0.025, 9.691], [0.006, 5.356, 9.712], [1.514, 2.644, 9.791], [-1.509, 2.664, 9.808], [-4.591, 7.986, 9.841], [3.071, 5.301, 9.872], [4.591, 2.68, 9.908], [-1.595, 4.496, 10.238], [0.041, 7.23, 10.305], [6.191, 1.747, 10.331], [-2.972, 7.048, 10.331], [3.056, 7.131, 10.35], [1.496, 4.406, 10.409], [3.018, 1.732, 10.442], [0.018, 1.768, 10.51], [4.667, 4.482, 10.608], [-0.192, 5.538, 12.028], [2.683, 5.767, 12.386], [4.95, 7.313, 12.377], [7.386, 3.179, 12.4], [4.933, 1.933, 12.427], [2.632, 1.883, 12.478], [-0.243, 1.583, 12.561], [0.869, 7.611, 12.58], [-2.5, 5.727, 12.596], [3.186, 3.529, 12.724], [-1.409, 7.658, 13.094], [1.012, 3.436, 13.13], [5.017, 4.585, 13.436], [7.25, 0.565, 13.656], [-3.097, 6.534, 14.309], [5.007, 0.547, 14.354], [0.944, 0.901, 14.389], [2.727, 4.536, 14.385], [-0.807, 2.544, 14.381], [0.974, 6.228, 14.44], [-1.393, 4.876, 14.44], [3.316, 2.246, 14.58], [6.113, 2.598, 15.054], [3.826, 6.573, 15.041], [0.916, 3.609, 15.743], [-1.381, 7.624, 15.722], [-1.408, 3.648, 16.483], [-3.702, 7.661, 16.475], [3.8, 4.005, 16.442], [1.471, 7.981, 16.412], [8.423, 1.305, 16.394], [6.108, 5.336, 16.394], [2.053, 5.666, 16.506], [4.367, 1.67, 16.587], [2.072, 1.628, 17.16], [-0.236, 5.629, 17.12], [6.089, 2.694, 17.755], [3.775, 6.694, 17.739], [3.798, 2.642, 18.39], [1.481, 6.638, 18.349], [-0.262, 2.996, 18.453], [-2.573, 7.0, 18.481], [4.368, 0.331, 18.5], [2.061, 4.331, 18.462], [-1.972, 4.666, 18.358], [0.331, 0.664, 18.402], [7.234, 0.698, 19.099], [4.924, 4.7, 19.106], [2.035, 1.712, 19.879], [-0.297, 5.745, 19.84]]}, "structure_relaxed_in_r2scan": {"lattice_angstrom": [[9.23, 0.0, 0.0], [-4.615, 7.993, 0.0], [1.41, 1.034, 34.391]], "species": ["W", "W", "W", "W", "B", "B", "B", "B", "W", "W", "W", "W", "B", "B", "B", "B", "W", "W", "W", "W", "W", "W", "Si", "Si", "Si", "Si", "Si", "Si", "Si", "Si", "Si", "C", "C", "C", "C", "C", "C", "C", "C", "C", "Si", "Si", "Si", "Si", "Si", "Si", "Si", "Si", "Si", "C", "C", "C", "C", "C", "C", "C", "C", "C", "Si", "Si", "Si", "Si", "Si", "Si", "Si", "Si", "Si", "C", "C", "C", "C", "C", "C", "C", "C", "C", "Si", "Si", "Si", "Si", "Si", "Si", "Si", "Si", "Si", "C", "C", "C", "C", "C", "C", "C", "C", "C", "Si", "Si", "Si", "Si", "Si", "Si", "Si", "Si", "Si", "C", "C", "C", "C", "C", "C", "C", "C", "C", "Si", "Si", "Si", "Si", "Si", "Si", "Si", "Si", "Si", "C", "C", "C", "C", "C", "C", "C", "C", "C", "Si", "Si", "Si", "Si", "Si", "Si", "Si", "Si", "Si", "C", "C", "C", "C", "C", "C", "C", "C", "C", "Si", "Si", "Si", "Si", "Si", "Si", "Si", "Si", "Si", "C", "C", "C", "C", "C", "C", "C", "C", "C", "Si", "Si", "Si", "Si", "Si", "Si", "Si", "Si", "Si", "W", "W", "W", "W", "W", "B", "B", "B", "B", "B", "W", "W", "W", "W", "B", "B", "W", "B", "B", "W", "W", "W", "W", "W", "W", "W", "B", "B", "W", "W", "W", "W", "B", "B", "W", "W", "W", "W", "B", "B", "W", "W", "W", "W", "B", "B", "W", "W", "W", "W"], "cartesian_positions_angstrom": [[5.915, 2.352, -13.822], [1.211, 4.983, -13.841], [3.63, 6.323, -13.796], [3.551, 0.953, -13.814], [-0.514, 6.666, -13.642], [5.333, 4.68, -13.693], [1.811, 2.657, -13.711], [7.64, 0.683, -13.722], [-0.44, 2.618, -12.996], [-2.749, 6.595, -12.86], [3.556, 3.647, -12.567], [1.303, 7.652, -12.572], [7.023, 1.551, -12.043], [1.353, 3.608, -12.064], [4.68, 5.552, -11.832], [-0.924, 7.619, -11.895], [-0.367, 5.378, -11.633], [6.354, 3.984, -11.673], [8.723, -0.021, -11.627], [1.89, 1.329, -11.654], [4.736, 1.662, -11.246], [2.397, 5.631, -11.234], [-3.315, 7.564, -9.936], [4.388, 4.2, -9.958], [0.351, 7.219, -9.93], [-0.117, 1.872, -9.72], [-1.304, 4.034, -9.702], [1.302, 4.093, -9.683], [6.513, 1.691, -9.609], [2.992, 2.092, -9.593], [2.857, 7.378, -9.576], [-3.081, 7.126, -8.04], [4.584, 4.425, -7.985], [0.033, 7.128, -7.951], [-1.522, 4.411, -7.871], [0.01, 1.742, -7.814], [1.479, 4.408, -7.822], [6.185, 1.809, -7.768], [3.056, 1.802, -7.781], [3.079, 7.12, -7.768], [6.134, 5.321, -7.387], [-1.525, 7.987, -7.322], [3.056, 5.307, -7.289], [-0.014, 5.356, -7.257], [4.624, 2.689, -7.234], [-4.602, 7.977, -7.22], [6.144, 0.017, -7.185], [-1.518, 2.664, -7.153], [1.514, 2.655, -7.154], [0.014, -0.008, -5.333], [7.704, 2.668, -5.294], [6.145, 5.335, -5.424], [-1.542, 7.984, -5.389], [1.528, 2.662, -5.295], [-0.008, 5.346, -5.352], [1.528, 7.998, -5.311], [4.616, 2.675, -5.339], [3.07, 5.318, -5.369], [3.077, 7.095, -4.725], [6.15, 1.783, -4.706], [4.614, 4.45, -4.736], [-3.069, 7.094, -4.735], [0.003, 1.768, -4.694], [-1.545, 4.458, -4.73], [-0.011, 7.108, -4.717], [3.079, 1.77, -4.724], [1.531, 4.448, -4.719], [3.077, 7.105, -2.831], [6.153, 1.776, -2.831], [4.615, 4.441, -2.831], [-3.077, 7.105, -2.831], [0.0, 1.776, -2.831], [-1.538, 4.441, -2.831], [0.0, 7.105, -2.831], [3.077, 1.776, -2.831], [1.538, 4.441, -2.831], [1.538, 6.217, -2.204], [4.615, 0.888, -2.204], [3.077, 3.553, -2.204], [4.615, 6.217, -2.204], [7.692, 0.888, -2.204], [6.153, 3.553, -2.204], [-1.538, 6.217, -2.204], [1.538, 0.888, -2.204], [0.0, 3.553, -2.204], [1.538, 6.217, -0.317], [4.615, 0.888, -0.317], [3.077, 3.553, -0.317], [4.615, 6.217, -0.317], [7.692, 0.888, -0.317], [6.153, 3.553, -0.317], [-1.538, 6.217, -0.317], [1.538, 0.888, -0.317], [0.0, 3.553, -0.317], [0.0, 0.0, 0.314], [7.692, 2.664, 0.314], [6.153, 5.329, 0.314], [-1.538, 7.993, 0.314], [1.538, 2.664, 0.314], [0.0, 5.329, 0.314], [1.538, 7.993, 0.314], [4.615, 2.664, 0.314], [3.077, 5.329, 0.314], [0.0, 0.0, 2.206], [7.692, 2.664, 2.206], [6.153, 5.329, 2.206], [-1.538, 7.993, 2.206], [1.538, 2.664, 2.206], [0.0, 5.329, 2.206], [1.538, 7.993, 2.206], [4.615, 2.664, 2.206], [3.077, 5.329, 2.206], [1.538, 6.217, 2.831], [4.615, 0.888, 2.831], [3.077, 3.553, 2.831], [4.615, 6.217, 2.831], [7.692, 0.888, 2.831], [6.153, 3.553, 2.831], [-1.538, 6.217, 2.831], [1.538, 0.888, 2.831], [0.0, 3.553, 2.831], [1.528, 6.22, 4.718], [4.606, 0.897, 4.723], [3.065, 3.56, 4.722], [4.608, 6.225, 4.716], [7.68, 0.896, 4.723], [6.144, 3.562, 4.723], [-1.544, 6.221, 4.72], [1.53, 0.896, 4.72], [-0.008, 3.56, 4.72], [3.065, 7.108, 5.336], [6.141, 1.79, 5.352], [4.6, 4.451, 5.342], [-3.082, 7.113, 5.34], [-0.011, 1.787, 5.342], [-1.546, 4.447, 5.349], [-0.009, 7.113, 5.344], [3.065, 1.786, 5.35], [1.526, 4.448, 5.352], [-0.011, 7.12, 7.234], [-3.084, 7.117, 7.225], [-1.552, 4.45, 7.249], [3.057, 1.793, 7.24], [6.132, 1.802, 7.247], [3.058, 7.107, 7.218], [1.514, 4.448, 7.257], [4.588, 4.458, 7.23], [-0.019, 1.791, 7.227], [6.148, 0.02, 7.852], [3.068, 0.02, 7.867], [6.123, 5.342, 7.85], [-0.02, 5.354, 7.873], [-1.55, 2.67, 7.878], [-4.636, 8.004, 7.824], [1.513, 2.662, 7.888], [3.052, 5.338, 7.866], [4.581, 2.694, 7.883], [6.173, 0.039, 9.728], [6.111, 5.35, 9.732], [3.085, 0.031, 9.761], [-0.029, 5.36, 9.767], [1.505, 2.641, 9.796], [-1.54, 2.657, 9.809], [-4.634, 8.008, 9.681], [3.041, 5.327, 9.792], [4.559, 2.726, 9.787], [-1.611, 4.466, 10.326], [0.031, 7.207, 10.401], [6.112, 1.808, 10.406], [-3.079, 7.134, 10.368], [3.086, 7.143, 10.377], [1.503, 4.402, 10.386], [3.049, 1.78, 10.472], [0.002, 1.714, 10.493], [4.598, 4.498, 10.476], [-0.066, 5.403, 12.095], [2.816, 5.67, 12.45], [5.086, 7.089, 12.608], [7.504, 3.097, 12.576], [5.185, 1.718, 12.729], [2.85, 1.797, 12.512], [-0.102, 1.428, 12.568], [0.99, 7.443, 12.653], [-2.339, 5.618, 12.768], [3.359, 3.462, 12.836], [-1.254, 7.567, 13.253], [1.141, 3.331, 13.254], [5.154, 4.496, 13.698], [7.373, 0.457, 13.786], [-2.923, 6.438, 14.495], [5.121, 0.414, 14.58], [1.048, 0.806, 14.509], [2.878, 4.418, 14.464], [-0.679, 2.455, 14.516], [1.14, 6.114, 14.568], [-1.24, 4.78, 14.58], [3.409, 2.139, 14.703], [6.262, 2.484, 15.251], [3.953, 6.46, 15.225], [1.052, 3.527, 15.861], [-1.273, 7.508, 15.891], [-1.278, 3.545, 16.607], [-3.585, 7.56, 16.622], [3.901, 3.905, 16.581], [1.602, 7.875, 16.545], [8.57, 1.218, 16.551], [6.24, 5.246, 16.554], [2.163, 5.581, 16.672], [4.496, 1.58, 16.71], [2.197, 1.538, 17.274], [-0.12, 5.517, 17.251], [6.203, 2.615, 17.912], [3.885, 6.595, 17.9], [3.916, 2.548, 18.519], [1.602, 6.539, 18.469], [-0.152, 2.901, 18.588], [-2.454, 6.91, 18.633], [4.501, 0.24, 18.626], [2.179, 4.237, 18.599], [-1.853, 4.587, 18.525], [0.456, 0.563, 18.531], [7.364, 0.634, 19.243], [5.044, 4.62, 19.26], [2.124, 1.645, 19.979], [-0.171, 5.674, 19.976]]}}, {"contact_face": "(110)", "contact_strains_percent": [3.5, -1.3], "area_angstrom2": 57.4, "formula": "C63B24Si71W46", "electron_barrier_eV": 0.97, "hole_barrier_eV": 1.94, "interface_energy_J_per_m2": 2.75, "rough_electron_barrier_at_the_opposite_face_eV": 1.06, "k_mesh": [4, 4, 1], "largest_force_eV_per_angstrom": 0.154, "relaxation_settled": true, "thickest_mixed_layer_angstrom": 0.3, "contact_atoms": 70, "contact_atoms_over_3.6_angstrom_from_the_semiconductors": 49, "structure_from_the_learned_potential": {"lattice_angstrom": [[-1.538, 7.993, 0.0], [-6.153, -5.329, 0.0], [0.034, -1.671, 40.318]], "species": ["W", "W", "W", "B", "B", "B", "B", "B", "B", "W", "W", "W", "W", "W", "W", "W", "W", "W", "Si", "Si", "Si", "Si", "Si", "Si", "Si", "C", "C", "C", "C", "C", "C", "C", "Si", "Si", "Si", "Si", "Si", "Si", "Si", "C", "C", "C", "C", "C", "C", "C", "Si", "Si", "Si", "Si", "Si", "Si", "Si", "C", "C", "C", "C", "C", "C", "C", "Si", "Si", "Si", "Si", "Si", "Si", "Si", "C", "C", "C", "C", "C", "C", "C", "Si", "Si", "Si", "Si", "Si", "Si", "Si", "C", "C", "C", "C", "C", "C", "C", "Si", "Si", "Si", "Si", "Si", "Si", "Si", "C", "C", "C", "C", "C", "C", "C", "Si", "Si", "Si", "Si", "Si", "Si", "Si", "C", "C", "C", "C", "C", "C", "C", "Si", "Si", "Si", "Si", "Si", "Si", "Si", "C", "C", "C", "C", "C", "C", "C", "Si", "Si", "Si", "Si", "Si", "Si", "Si", "C", "C", "C", "C", "C", "C", "C", "Si", "Si", "Si", "Si", "Si", "Si", "Si", "W", "Si", "B", "B", "B", "B", "B", "B", "W", "W", "W", "W", "W", "W", "W", "W", "W", "W", "W", "W", "B", "B", "B", "B", "B", "B", "W", "W", "W", "W", "W", "W", "W", "W", "W", "W", "W", "W", "B", "B", "B", "B", "B", "B", "W", "W", "W", "W", "W", "W", "W", "W", "W"], "cartesian_positions_angstrom": [[-3.038, 2.708, -16.579], [-1.581, 7.065, -16.571], [-4.623, -1.774, -16.562], [-5.46, -4.018, -15.958], [-3.928, 0.585, -15.954], [-5.343, 2.143, -15.944], [-2.36, -1.351, -15.95], [-0.654, 2.96, -15.935], [-2.384, 4.924, -15.923], [-1.59, 0.856, -15.282], [-4.678, 4.398, -15.249], [-6.152, -0.009, -15.236], [-6.768, 2.432, -14.042], [-3.74, -0.711, -14.046], [-1.828, 3.601, -14.026], [-4.05, 2.001, -14.01], [-5.514, -2.867, -13.981], [-2.832, 6.132, -13.978], [-1.456, 0.93, -12.682], [-5.78, 3.654, -12.195], [-3.38, 3.824, -12.197], [-3.2, -2.17, -12.194], [-1.218, 6.003, -12.187], [-4.966, 0.705, -12.185], [-6.13, -1.391, -12.175], [-1.534, 0.891, -10.63], [-1.524, 6.206, -10.348], [-6.117, 3.534, -10.344], [-4.629, 0.88, -10.348], [-3.086, 3.593, -10.349], [-6.152, -1.761, -10.34], [-3.114, -1.802, -10.345], [-3.066, 1.779, -9.856], [-1.547, -0.882, -9.857], [-6.155, -3.564, -9.847], [-1.542, 4.442, -9.71], [-6.152, 1.772, -9.707], [-4.619, -0.89, -9.705], [-4.617, 4.44, -9.657], [-3.062, 1.768, -7.931], [-1.541, -0.872, -7.932], [-6.167, -3.562, -7.927], [-6.15, 1.775, -7.843], [-1.542, 4.444, -7.844], [-4.619, -0.892, -7.842], [-4.616, 4.44, -7.813], [-3.07, 0.003, -7.252], [-1.54, 2.656, -7.251], [-0.008, 0.004, -7.252], [-4.6, 2.652, -7.23], [-3.076, 5.348, -7.231], [-4.633, -2.673, -7.228], [-6.155, -0.001, -7.211], [-4.626, -2.669, -5.341], [-6.155, -0.001, -5.331], [-3.074, 0.002, -5.355], [-4.608, 2.658, -5.342], [-0.005, 0.002, -5.355], [-1.54, 2.66, -5.354], [-3.077, 5.339, -5.343], [-6.159, -3.555, -4.716], [-1.541, 4.439, -4.718], [-4.613, -0.889, -4.718], [-6.155, 1.778, -4.718], [-1.539, -0.883, -4.716], [-3.073, 1.773, -4.716], [-4.615, 4.44, -4.72], [-6.153, -3.553, -2.831], [-1.538, 4.441, -2.831], [-4.615, -0.888, -2.831], [-6.153, 1.776, -2.831], [-1.538, -0.888, -2.831], [-3.077, 1.776, -2.831], [-4.615, 4.441, -2.831], [-1.538, 0.888, -2.204], [-3.077, 3.553, -2.204], [-6.153, -1.776, -2.204], [-1.538, 6.217, -2.204], [-3.077, -1.776, -2.204], [-4.615, 0.888, -2.204], [-6.153, 3.553, -2.204], [-1.538, 0.888, -0.317], [-3.077, 3.553, -0.317], [-6.153, -1.776, -0.317], [-1.538, 6.217, -0.317], [-3.077, -1.776, -0.317], [-4.615, 0.888, -0.317], [-6.153, 3.553, -0.317], [-4.615, -2.664, 0.314], [-6.153, 0.0, 0.314], [-3.077, 0.0, 0.314], [-4.615, 2.664, 0.314], [0.0, 0.0, 0.314], [-1.538, 2.664, 0.314], [-3.077, 5.329, 0.314], [-4.615, -2.664, 2.206], [-6.153, 0.0, 2.206], [-3.077, 0.0, 2.206], [-4.615, 2.664, 2.206], [0.0, 0.0, 2.206], [-1.538, 2.664, 2.206], [-3.077, 5.329, 2.206], [-1.538, 0.888, 2.831], [-3.077, 3.553, 2.831], [-6.153, -1.776, 2.831], [-1.538, 6.217, 2.831], [-3.077, -1.776, 2.831], [-4.615, 0.888, 2.831], [-6.153, 3.553, 2.831], [-1.539, 0.89, 4.722], [-3.077, 3.556, 4.725], [-6.153, -1.775, 4.715], [-1.536, 6.216, 4.724], [-3.078, -1.778, 4.723], [-4.609, 0.89, 4.726], [-6.156, 3.55, 4.726], [-6.156, -3.546, 5.342], [-1.533, 4.438, 5.347], [-4.619, -0.89, 5.343], [-6.147, 1.771, 5.351], [-1.538, -0.889, 5.338], [-3.073, 1.784, 5.352], [-4.62, 4.438, 5.349], [-1.539, -0.888, 7.225], [-6.158, -3.536, 7.23], [-4.626, -0.893, 7.233], [-1.528, 4.436, 7.241], [-4.625, 4.438, 7.25], [-3.072, 1.791, 7.255], [-6.145, 1.771, 7.254], [-3.066, 5.316, 7.837], [-3.095, 0.001, 7.83], [-6.148, -5.307, 7.824], [-4.613, 2.666, 7.886], [-4.63, -2.66, 7.881], [-6.151, -0.012, 7.897], [-1.527, 2.674, 7.904], [-3.104, -0.011, 9.702], [-6.153, -5.292, 9.696], [-3.055, 5.313, 9.724], [-4.647, -2.662, 9.791], [-4.617, 2.664, 9.795], [-1.522, 2.681, 9.833], [-6.138, -0.025, 9.819], [-1.542, -0.88, 10.183], [-4.614, 4.504, 10.337], [-6.225, 1.764, 10.349], [-3.031, 1.728, 10.391], [-4.58, -0.909, 10.483], [-1.543, 4.465, 10.532], [-6.174, -3.583, 10.52], [-4.61, 2.734, 12.125], [-1.355, -0.694, 12.415], [-6.531, 1.744, 12.47], [-4.301, -0.968, 12.544], [-0.616, 1.449, 12.631], [-3.716, 4.688, 12.779], [-2.493, 3.344, 12.783], [-5.279, 0.507, 12.822], [-1.518, 5.315, 13.19], [-4.594, -3.301, 13.21], [-2.949, 1.073, 13.239], [-2.576, -1.701, 14.403], [-1.032, 2.77, 14.48], [-0.417, 0.1, 14.605], [-5.121, -0.791, 14.616], [-5.633, 1.858, 14.62], [-3.607, 3.635, 14.752], [-4.628, -3.461, 15.824], [-3.065, 0.952, 15.868], [-1.552, 5.394, 15.881], [-2.16, 3.07, 16.537], [-6.847, 2.249, 16.565], [-3.726, -1.328, 16.505], [-0.813, 1.518, 16.506], [-5.427, 0.608, 16.561], [-3.934, 5.142, 16.518], [-6.106, -1.668, 17.179], [-4.574, 2.781, 17.2], [-1.493, -0.76, 17.149], [-2.566, 4.519, 18.476], [-5.635, -4.356, 18.48], [-4.101, 0.081, 18.483], [-2.016, 1.878, 18.517], [-6.64, 0.988, 18.525], [-3.561, -2.557, 18.504], [-4.599, 2.759, 19.844], [-1.522, -0.794, 19.82], [-6.138, -1.684, 19.835], [-0.748, 1.43, 20.466], [-5.363, 0.541, 20.465], [-3.83, 4.985, 20.459], [-6.896, 2.314, 20.464], [-3.828, -1.236, 20.46], [-2.283, 3.202, 20.468], [-4.601, -3.459, 21.096], [-3.058, 0.983, 21.091], [-1.532, 5.416, 21.09], [-1.014, 2.743, 22.451], [-5.636, 1.851, 22.455], [-2.569, -1.683, 22.431], [-0.48, 0.089, 22.405], [-5.106, -0.78, 22.418], [-3.573, 3.656, 22.419]]}, "structure_relaxed_in_r2scan": {"lattice_angstrom": [[-1.538, 7.993, 0.0], [-6.153, -5.329, 0.0], [0.12, -1.656, 40.229]], "species": ["W", "W", "W", "B", "B", "B", "B", "B", "B", "W", "W", "W", "W", "W", "W", "W", "W", "W", "Si", "Si", "Si", "Si", "Si", "Si", "Si", "C", "C", "C", "C", "C", "C", "C", "Si", "Si", "Si", "Si", "Si", "Si", "Si", "C", "C", "C", "C", "C", "C", "C", "Si", "Si", "Si", "Si", "Si", "Si", "Si", "C", "C", "C", "C", "C", "C", "C", "Si", "Si", "Si", "Si", "Si", "Si", "Si", "C", "C", "C", "C", "C", "C", "C", "Si", "Si", "Si", "Si", "Si", "Si", "Si", "C", "C", "C", "C", "C", "C", "C", "Si", "Si", "Si", "Si", "Si", "Si", "Si", "C", "C", "C", "C", "C", "C", "C", "Si", "Si", "Si", "Si", "Si", "Si", "Si", "C", "C", "C", "C", "C", "C", "C", "Si", "Si", "Si", "Si", "Si", "Si", "Si", "C", "C", "C", "C", "C", "C", "C", "Si", "Si", "Si", "Si", "Si", "Si", "Si", "C", "C", "C", "C", "C", "C", "C", "Si", "Si", "Si", "Si", "Si", "Si", "Si", "W", "Si", "B", "B", "B", "B", "B", "B", "W", "W", "W", "W", "W", "W", "W", "W", "W", "W", "W", "W", "B", "B", "B", "B", "B", "B", "W", "W", "W", "W", "W", "W", "W", "W", "W", "W", "W", "W", "B", "B", "B", "B", "B", "B", "W", "W", "W", "W", "W", "W", "W", "W", "W"], "cartesian_positions_angstrom": [[-3.05, 2.741, -16.561], [-1.596, 7.143, -16.545], [-4.647, -1.739, -16.558], [-5.57, -3.919, -15.932], [-4.02, 0.656, -15.922], [-5.349, 2.109, -15.913], [-2.318, -1.442, -15.926], [-0.658, 2.9, -15.895], [-2.486, 5.036, -15.907], [-1.681, 0.828, -15.282], [-4.723, 4.413, -15.275], [-6.206, -0.045, -15.274], [-6.811, 2.439, -14.045], [-3.766, -0.706, -14.055], [-1.887, 3.608, -14.062], [-4.077, 2.036, -13.978], [-5.542, -2.896, -13.935], [-2.86, 6.174, -13.919], [-1.367, 0.902, -12.658], [-5.746, 3.615, -12.213], [-3.37, 3.881, -12.197], [-3.243, -2.166, -12.186], [-1.22, 6.017, -12.173], [-4.964, 0.704, -12.185], [-6.154, -1.374, -12.184], [-1.528, 0.898, -10.611], [-1.524, 6.21, -10.332], [-6.111, 3.53, -10.352], [-4.638, 0.873, -10.34], [-3.088, 3.598, -10.35], [-6.156, -1.752, -10.34], [-3.12, -1.803, -10.339], [-3.067, 1.779, -9.865], [-1.551, -0.874, -9.86], [-6.149, -3.562, -9.852], [-1.544, 4.446, -9.71], [-6.151, 1.775, -9.706], [-4.622, -0.89, -9.704], [-4.62, 4.439, -9.663], [-3.066, 1.772, -7.926], [-1.542, -0.875, -7.925], [-6.165, -3.559, -7.92], [-6.152, 1.775, -7.837], [-1.544, 4.445, -7.841], [-4.62, -0.889, -7.836], [-4.617, 4.442, -7.813], [-3.069, 0.005, -7.256], [-1.542, 2.657, -7.256], [-0.01, 0.005, -7.256], [-4.603, 2.655, -7.235], [-3.078, 5.347, -7.233], [-4.632, -2.67, -7.233], [-6.156, -0.001, -7.212], [-4.625, -2.668, -5.341], [-6.156, 0.001, -5.328], [-3.073, 0.004, -5.354], [-4.609, 2.658, -5.343], [-0.007, 0.006, -5.354], [-1.541, 2.658, -5.353], [-3.078, 5.339, -5.34], [-6.158, -3.553, -4.718], [-1.542, 4.438, -4.72], [-4.614, -0.888, -4.72], [-6.158, 1.78, -4.72], [-1.539, -0.883, -4.719], [-3.076, 1.774, -4.718], [-4.617, 4.44, -4.723], [-6.153, -3.553, -2.831], [-1.538, 4.441, -2.831], [-4.615, -0.888, -2.831], [-6.153, 1.776, -2.831], [-1.538, -0.888, -2.831], [-3.077, 1.776, -2.831], [-4.615, 4.441, -2.831], [-1.538, 0.888, -2.204], [-3.077, 3.553, -2.204], [-6.153, -1.776, -2.204], [-1.538, 6.217, -2.204], [-3.077, -1.776, -2.204], [-4.615, 0.888, -2.204], [-6.153, 3.553, -2.204], [-1.538, 0.888, -0.317], [-3.077, 3.553, -0.317], [-6.153, -1.776, -0.317], [-1.538, 6.217, -0.317], [-3.077, -1.776, -0.317], [-4.615, 0.888, -0.317], [-6.153, 3.553, -0.317], [-4.615, -2.664, 0.314], [-6.153, 0.0, 0.314], [-3.077, 0.0, 0.314], [-4.615, 2.664, 0.314], [0.0, 0.0, 0.314], [-1.538, 2.664, 0.314], [-3.077, 5.329, 0.314], [-4.615, -2.664, 2.206], [-6.153, 0.0, 2.206], [-3.077, 0.0, 2.206], [-4.615, 2.664, 2.206], [0.0, 0.0, 2.206], [-1.538, 2.664, 2.206], [-3.077, 5.329, 2.206], [-1.538, 0.888, 2.831], [-3.077, 3.553, 2.831], [-6.153, -1.776, 2.831], [-1.538, 6.217, 2.831], [-3.077, -1.776, 2.831], [-4.615, 0.888, 2.831], [-6.153, 3.553, 2.831], [-1.54, 0.889, 4.718], [-3.075, 3.557, 4.72], [-6.153, -1.774, 4.71], [-1.534, 6.217, 4.72], [-3.079, -1.781, 4.717], [-4.606, 0.89, 4.721], [-6.16, 3.552, 4.72], [-6.159, -3.545, 5.343], [-1.532, 4.44, 5.35], [-4.616, -0.89, 5.343], [-6.144, 1.774, 5.349], [-1.539, -0.89, 5.34], [-3.07, 1.785, 5.357], [-4.619, 4.435, 5.348], [-1.533, -0.89, 7.222], [-6.155, -3.539, 7.222], [-4.622, -0.892, 7.224], [-1.529, 4.438, 7.237], [-4.62, 4.432, 7.243], [-3.068, 1.79, 7.257], [-6.141, 1.777, 7.242], [-3.068, 5.315, 7.848], [-3.089, -0.0, 7.837], [-6.143, -5.309, 7.834], [-4.609, 2.662, 7.896], [-4.624, -2.666, 7.87], [-6.15, -0.006, 7.885], [-1.52, 2.674, 7.908], [-3.102, -0.016, 9.71], [-6.147, -5.302, 9.698], [-3.056, 5.314, 9.732], [-4.642, -2.662, 9.77], [-4.605, 2.664, 9.83], [-1.511, 2.677, 9.825], [-6.145, -0.013, 9.784], [-1.539, -0.885, 10.214], [-4.614, 4.525, 10.361], [-6.228, 1.755, 10.371], [-2.994, 1.712, 10.425], [-4.612, -0.904, 10.439], [-1.539, 4.462, 10.544], [-6.161, -3.586, 10.526], [-4.565, 2.756, 12.134], [-1.286, -0.674, 12.414], [-6.513, 1.791, 12.443], [-4.547, -1.03, 12.482], [-0.577, 1.437, 12.618], [-3.695, 4.773, 12.728], [-2.443, 3.435, 12.696], [-5.238, 0.536, 12.776], [-1.427, 5.352, 13.148], [-4.588, -3.242, 13.192], [-2.865, 1.114, 13.172], [-2.502, -1.672, 14.408], [-0.981, 2.777, 14.438], [-0.344, 0.126, 14.63], [-5.038, -0.735, 14.611], [-5.573, 1.899, 14.561], [-3.531, 3.696, 14.699], [-4.58, -3.45, 15.804], [-3.046, 0.975, 15.85], [-1.515, 5.404, 15.868], [-2.103, 3.091, 16.48], [-6.742, 2.239, 16.53], [-3.651, -1.317, 16.455], [-0.793, 1.599, 16.468], [-5.419, 0.699, 16.531], [-3.894, 5.192, 16.489], [-6.05, -1.617, 17.128], [-4.503, 2.842, 17.146], [-1.419, -0.704, 17.104], [-2.514, 4.553, 18.41], [-5.593, -4.321, 18.399], [-4.046, 0.113, 18.402], [-1.971, 1.918, 18.489], [-6.592, 1.025, 18.507], [-3.514, -2.511, 18.483], [-4.534, 2.804, 19.794], [-1.457, -0.748, 19.781], [-6.082, -1.633, 19.781], [-0.696, 1.501, 20.413], [-5.303, 0.588, 20.413], [-3.783, 5.046, 20.404], [-6.836, 2.37, 20.402], [-3.763, -1.195, 20.409], [-2.203, 3.23, 20.426], [-4.554, -3.416, 21.012], [-3.012, 1.007, 21.021], [-1.487, 5.455, 21.034], [-0.973, 2.784, 22.456], [-5.589, 1.893, 22.436], [-2.522, -1.651, 22.42], [-0.421, 0.136, 22.311], [-5.056, -0.75, 22.329], [-3.535, 3.693, 22.319]]}}, {"contact_face": "(110)", "contact_strains_percent": [1.7, -3.1], "area_angstrom2": 73.8, "formula": "C73B32Si83W59", "electron_barrier_eV": 1.49, "hole_barrier_eV": 1.42, "interface_energy_J_per_m2": 2.9, "rough_electron_barrier_at_the_opposite_face_eV": 1.03, "k_mesh": [4, 4, 1], "largest_force_eV_per_angstrom": 0.097, "relaxation_settled": true, "thickest_mixed_layer_angstrom": 0.4, "contact_atoms": 91, "contact_atoms_over_3.6_angstrom_from_the_semiconductors": 60, "structure_from_the_learned_potential": {"lattice_angstrom": [[9.23, 0.0, 0.0], [-4.615, 7.993, 0.0], [-1.19, -1.333, 37.894]], "species": ["W", "W", "W", "W", "B", "B", "B", "B", "B", "B", "B", "B", "W", "W", "W", "W", "Si", "W", "W", "W", "W", "W", "W", "W", "Si", "Si", "Si", "Si", "Si", "Si", "Si", "Si", "Si", "C", "C", "C", "C", "C", "C", "C", "C", "C", "Si", "Si", "Si", "Si", "Si", "Si", "Si", "Si", "Si", "C", "C", "C", "C", "C", "C", "C", "C", "C", "Si", "Si", "Si", "Si", "Si", "Si", "Si", "Si", "Si", "C", "C", "C", "C", "C", "C", "C", "C", "C", "Si", "Si", "Si", "Si", "Si", "Si", "Si", "Si", "Si", "C", "C", "C", "C", "C", "C", "C", "C", "C", "Si", "Si", "Si", "Si", "Si", "Si", "Si", "Si", "Si", "C", "C", "C", "C", "C", "C", "C", "C", "C", "Si", "Si", "Si", "Si", "Si", "Si", "Si", "Si", "Si", "C", "C", "C", "C", "C", "C", "C", "C", "C", "Si", "Si", "Si", "Si", "Si", "Si", "Si", "Si", "Si", "C", "C", "C", "C", "C", "C", "C", "C", "C", "Si", "Si", "Si", "Si", "Si", "Si", "Si", "Si", "Si", "C", "C", "C", "C", "C", "C", "C", "C", "C", "Si", "Si", "Si", "Si", "Si", "Si", "Si", "Si", "Si", "C", "Si", "B", "B", "B", "B", "B", "B", "B", "B", "W", "W", "W", "W", "W", "W", "W", "W", "W", "W", "W", "W", "W", "W", "W", "W", "B", "B", "B", "B", "B", "B", "B", "B", "W", "W", "W", "W", "W", "W", "W", "W", "W", "W", "W", "W", "W", "W", "W", "W", "B", "B", "B", "B", "B", "B", "B", "B", "W", "W", "W", "W", "W", "W", "W", "W", "W", "W", "W", "W"], "cartesian_positions_angstrom": [[5.807, 4.191, -14.162], [8.124, 0.202, -14.154], [3.484, 0.192, -14.131], [1.192, 4.181, -14.108], [4.83, 6.23, -13.574], [2.18, 6.218, -13.532], [-2.432, 6.213, -13.533], [4.558, 2.247, -13.502], [0.142, 6.212, -13.519], [7.064, 2.227, -13.508], [-0.092, 2.212, -13.462], [2.496, 2.217, -13.414], [5.816, 0.261, -12.843], [1.19, 0.276, -12.783], [3.482, 4.275, -12.763], [-1.095, 4.221, -12.752], [3.539, 6.874, -11.915], [5.843, 2.981, -11.632], [-1.179, 6.772, -11.627], [1.182, 2.86, -11.556], [3.695, 1.449, -11.516], [5.69, 5.636, -11.536], [8.004, 1.461, -11.492], [1.237, 5.704, -11.49], [-1.667, 4.477, -10.112], [2.603, 7.379, -9.82], [4.417, 4.325, -9.754], [-3.065, 7.355, -9.737], [5.98, 1.487, -9.719], [0.164, 7.411, -9.716], [2.041, 4.35, -9.633], [0.309, 1.386, -9.613], [2.596, 2.011, -9.525], [-1.513, 4.423, -8.108], [3.058, 7.116, -7.935], [-0.006, 7.135, -7.855], [6.124, 1.768, -7.856], [4.646, 4.421, -7.86], [-3.044, 7.086, -7.851], [1.564, 4.44, -7.814], [0.01, 1.755, -7.8], [3.028, 1.804, -7.743], [-0.002, 5.329, -7.334], [7.686, 2.665, -7.325], [-3.038, 5.305, -7.318], [3.104, 5.342, -7.237], [4.616, 7.961, -7.233], [4.609, 2.67, -7.207], [3.07, 0.0, -7.203], [6.151, 0.001, -7.192], [1.501, 2.687, -7.128], [-0.005, -0.015, -5.345], [7.685, 2.676, -5.395], [6.173, 5.316, -5.389], [-1.541, 7.996, -5.327], [1.524, 2.671, -5.282], [-0.013, 5.327, -5.4], [1.542, 7.99, -5.325], [4.611, 2.664, -5.329], [3.085, 5.34, -5.347], [3.08, 7.104, -4.705], [6.157, 1.783, -4.72], [4.626, 4.445, -4.724], [-3.075, 7.091, -4.723], [-0.018, 1.773, -4.717], [-1.534, 4.438, -4.734], [-0.005, 7.097, -4.72], [3.074, 1.778, -4.7], [1.532, 4.457, -4.718], [3.077, 7.105, -2.831], [6.153, 1.776, -2.831], [4.615, 4.441, -2.831], [-3.077, 7.105, -2.831], [0.0, 1.776, -2.831], [-1.538, 4.441, -2.831], [0.0, 7.105, -2.831], [3.077, 1.776, -2.831], [1.538, 4.441, -2.831], [1.538, 6.217, -2.204], [4.615, 0.888, -2.204], [3.077, 3.553, -2.204], [4.615, 6.217, -2.204], [7.692, 0.888, -2.204], [6.153, 3.553, -2.204], [-1.538, 6.217, -2.204], [1.538, 0.888, -2.204], [0.0, 3.553, -2.204], [1.538, 6.217, -0.317], [4.615, 0.888, -0.317], [3.077, 3.553, -0.317], [4.615, 6.217, -0.317], [7.692, 0.888, -0.317], [6.153, 3.553, -0.317], [-1.538, 6.217, -0.317], [1.538, 0.888, -0.317], [0.0, 3.553, -0.317], [0.0, 0.0, 0.314], [7.692, 2.664, 0.314], [6.153, 5.329, 0.314], [-1.538, 7.993, 0.314], [1.538, 2.664, 0.314], [0.0, 5.329, 0.314], [1.538, 7.993, 0.314], [4.615, 2.664, 0.314], [3.077, 5.329, 0.314], [0.0, 0.0, 2.206], [7.692, 2.664, 2.206], [6.153, 5.329, 2.206], [-1.538, 7.993, 2.206], [1.538, 2.664, 2.206], [0.0, 5.329, 2.206], [1.538, 7.993, 2.206], [4.615, 2.664, 2.206], [3.077, 5.329, 2.206], [1.538, 6.217, 2.831], [4.615, 0.888, 2.831], [3.077, 3.553, 2.831], [4.615, 6.217, 2.831], [7.692, 0.888, 2.831], [6.153, 3.553, 2.831], [-1.538, 6.217, 2.831], [1.538, 0.888, 2.831], [0.0, 3.553, 2.831], [1.543, 6.216, 4.72], [4.615, 0.891, 4.719], [3.08, 3.555, 4.714], [4.615, 6.215, 4.716], [7.694, 0.893, 4.724], [6.15, 3.555, 4.714], [-1.543, 6.216, 4.72], [1.536, 0.892, 4.724], [0.0, 3.547, 4.722], [3.086, 7.108, 5.347], [6.154, 1.784, 5.347], [4.615, 4.441, 5.353], [-3.086, 7.108, 5.347], [0.0, 1.775, 5.376], [-1.542, 4.434, 5.344], [0.0, 7.104, 5.339], [3.076, 1.784, 5.346], [1.542, 4.434, 5.343], [-0.0, 7.103, 7.22], [1.545, 4.425, 7.225], [-1.545, 4.425, 7.226], [-3.093, 7.114, 7.23], [3.092, 7.114, 7.23], [3.075, 1.79, 7.231], [6.155, 1.79, 7.232], [4.615, 4.445, 7.246], [-0.0, 1.774, 7.287], [-0.0, 5.3, 7.816], [6.173, 0.014, 7.825], [3.057, 0.014, 7.824], [3.062, 5.342, 7.86], [-3.062, 5.342, 7.86], [4.615, 2.661, 7.88], [1.544, 2.66, 7.917], [7.686, 2.66, 7.918], [-4.615, 7.994, 7.94], [3.056, 0.018, 9.688], [-0.002, 5.278, 9.685], [6.172, 0.017, 9.689], [3.044, 5.348, 9.738], [-3.048, 5.348, 9.739], [4.614, 2.67, 9.792], [1.559, 2.656, 9.841], [7.672, 2.655, 9.844], [4.613, 7.991, 9.89], [-0.002, 7.095, 10.092], [4.613, 4.498, 10.257], [-1.524, 4.448, 10.429], [1.521, 4.447, 10.43], [3.105, 1.74, 10.46], [6.123, 1.74, 10.462], [-3.034, 7.11, 10.487], [3.032, 7.109, 10.488], [0.003, 1.792, 10.551], [4.615, 4.598, 12.096], [0.004, 6.831, 12.308], [-1.494, 4.751, 12.495], [1.493, 4.748, 12.496], [6.144, 1.181, 12.524], [3.091, 1.18, 12.526], [1.333, 0.997, 12.681], [7.898, 0.995, 12.691], [6.004, 4.9, 12.708], [3.226, 4.894, 12.71], [0.0, 2.811, 13.058], [-2.366, 7.002, 13.103], [2.37, 7.0, 13.103], [4.616, 2.809, 13.191], [4.616, 5.568, 14.357], [0.0, 5.48, 14.381], [4.617, 0.228, 14.368], [0.003, 0.204, 14.376], [-2.282, 4.226, 14.577], [2.284, 4.225, 14.579], [2.317, 1.591, 14.597], [6.913, 1.592, 14.599], [2.306, 6.896, 15.79], [4.614, 2.897, 15.782], [-2.305, 6.897, 15.791], [0.0, 2.857, 15.761], [3.568, 0.877, 16.461], [1.042, 4.89, 16.462], [8.176, 0.87, 16.466], [5.663, 4.905, 16.446], [1.057, 0.87, 16.468], [-1.042, 4.889, 16.464], [5.661, 0.877, 16.464], [3.566, 4.905, 16.448], [2.298, 2.898, 17.153], [-0.001, 6.882, 17.09], [6.93, 2.899, 17.15], [4.614, 6.886, 17.104], [-0.0, 1.542, 18.457], [-2.307, 5.535, 18.426], [4.614, 1.543, 18.455], [2.306, 5.534, 18.428], [2.31, 0.242, 18.449], [0.002, 4.229, 18.466], [6.923, 0.242, 18.447], [4.616, 4.237, 18.46], [4.618, 6.881, 19.788], [6.926, 2.874, 19.806], [-0.0, 6.877, 19.78], [2.304, 2.877, 19.811], [5.739, 0.888, 20.439], [3.385, 4.884, 20.432], [1.123, 0.887, 20.448], [-1.229, 4.884, 20.432], [3.486, 0.889, 20.444], [1.226, 4.884, 20.438], [8.115, 0.885, 20.449], [5.849, 4.883, 20.43], [4.614, 2.909, 21.082], [2.308, 6.902, 21.068], [0.0, 2.905, 21.099], [-2.306, 6.9, 21.077], [2.305, 1.546, 22.433], [-0.007, 5.536, 22.385], [6.922, 1.54, 22.42], [4.623, 5.55, 22.367], [4.613, 0.231, 22.439], [2.307, 4.236, 22.472], [0.008, 0.243, 22.472], [-2.307, 4.222, 22.449]]}, "structure_relaxed_in_r2scan": {"lattice_angstrom": [[9.23, 0.0, 0.0], [-4.615, 7.993, 0.0], [-1.171, -1.333, 37.864]], "species": ["W", "W", "W", "W", "B", "B", "B", "B", "B", "B", "B", "B", "W", "W", "W", "W", "Si", "W", "W", "W", "W", "W", "W", "W", "Si", "Si", "Si", "Si", "Si", "Si", "Si", "Si", "Si", "C", "C", "C", "C", "C", "C", "C", "C", "C", "Si", "Si", "Si", "Si", "Si", "Si", "Si", "Si", "Si", "C", "C", "C", "C", "C", "C", "C", "C", "C", "Si", "Si", "Si", "Si", "Si", "Si", "Si", "Si", "Si", "C", "C", "C", "C", "C", "C", "C", "C", "C", "Si", "Si", "Si", "Si", "Si", "Si", "Si", "Si", "Si", "C", "C", "C", "C", "C", "C", "C", "C", "C", "Si", "Si", "Si", "Si", "Si", "Si", "Si", "Si", "Si", "C", "C", "C", "C", "C", "C", "C", "C", "C", "Si", "Si", "Si", "Si", "Si", "Si", "Si", "Si", "Si", "C", "C", "C", "C", "C", "C", "C", "C", "C", "Si", "Si", "Si", "Si", "Si", "Si", "Si", "Si", "Si", "C", "C", "C", "C", "C", "C", "C", "C", "C", "Si", "Si", "Si", "Si", "Si", "Si", "Si", "Si", "Si", "C", "C", "C", "C", "C", "C", "C", "C", "C", "Si", "Si", "Si", "Si", "Si", "Si", "Si", "Si", "Si", "C", "Si", "B", "B", "B", "B", "B", "B", "B", "B", "W", "W", "W", "W", "W", "W", "W", "W", "W", "W", "W", "W", "W", "W", "W", "W", "B", "B", "B", "B", "B", "B", "B", "B", "W", "W", "W", "W", "W", "W", "W", "W", "W", "W", "W", "W", "W", "W", "W", "W", "B", "B", "B", "B", "B", "B", "B", "B", "W", "W", "W", "W", "W", "W", "W", "W", "W", "W", "W", "W"], "cartesian_positions_angstrom": [[5.817, 4.154, -14.176], [8.119, 0.192, -14.173], [3.445, 0.212, -14.155], [1.172, 4.144, -14.126], [4.843, 6.213, -13.579], [2.137, 6.211, -13.534], [-2.463, 6.199, -13.552], [4.493, 2.262, -13.505], [0.158, 6.212, -13.529], [7.105, 2.237, -13.509], [-0.154, 2.226, -13.456], [2.502, 2.249, -13.375], [5.81, 0.267, -12.872], [1.181, 0.257, -12.774], [3.482, 4.303, -12.794], [-1.103, 4.262, -12.798], [3.541, 6.904, -11.905], [5.814, 2.98, -11.653], [-1.167, 6.818, -11.678], [1.157, 2.886, -11.523], [3.7, 1.451, -11.499], [5.69, 5.642, -11.53], [7.996, 1.464, -11.478], [1.245, 5.718, -11.491], [-1.596, 4.409, -10.137], [2.59, 7.373, -9.814], [4.437, 4.409, -9.732], [-3.135, 7.296, -9.714], [5.954, 1.49, -9.727], [0.157, 7.419, -9.729], [2.082, 4.367, -9.642], [0.311, 1.359, -9.614], [2.573, 1.997, -9.533], [-1.505, 4.417, -8.1], [3.054, 7.121, -7.931], [-0.01, 7.141, -7.868], [6.119, 1.766, -7.865], [4.653, 4.432, -7.85], [-3.048, 7.08, -7.841], [1.571, 4.439, -7.822], [0.013, 1.753, -7.799], [3.02, 1.808, -7.753], [0.002, 5.33, -7.344], [7.687, 2.662, -7.329], [-3.027, 5.3, -7.305], [3.1, 5.344, -7.231], [4.612, 7.967, -7.223], [4.606, 2.676, -7.216], [3.065, 0.002, -7.207], [6.146, 0.004, -7.195], [1.501, 2.689, -7.127], [-0.003, -0.016, -5.336], [7.685, 2.674, -5.393], [6.177, 5.315, -5.379], [-1.538, 7.998, -5.328], [1.525, 2.674, -5.28], [-0.01, 5.328, -5.401], [1.542, 7.991, -5.325], [4.61, 2.664, -5.332], [3.088, 5.34, -5.341], [3.08, 7.102, -4.703], [6.156, 1.785, -4.721], [4.63, 4.444, -4.724], [-3.071, 7.091, -4.722], [-0.016, 1.776, -4.717], [-1.531, 4.438, -4.733], [-0.004, 7.097, -4.721], [3.074, 1.779, -4.701], [1.531, 4.457, -4.718], [3.077, 7.105, -2.831], [6.153, 1.776, -2.831], [4.615, 4.441, -2.831], [-3.077, 7.105, -2.831], [0.0, 1.776, -2.831], [-1.538, 4.441, -2.831], [0.0, 7.105, -2.831], [3.077, 1.776, -2.831], [1.538, 4.441, -2.831], [1.538, 6.217, -2.204], [4.615, 0.888, -2.204], [3.077, 3.553, -2.204], [4.615, 6.217, -2.204], [7.692, 0.888, -2.204], [6.153, 3.553, -2.204], [-1.538, 6.217, -2.204], [1.538, 0.888, -2.204], [0.0, 3.553, -2.204], [1.538, 6.217, -0.317], [4.615, 0.888, -0.317], [3.077, 3.553, -0.317], [4.615, 6.217, -0.317], [7.692, 0.888, -0.317], [6.153, 3.553, -0.317], [-1.538, 6.217, -0.317], [1.538, 0.888, -0.317], [0.0, 3.553, -0.317], [0.0, 0.0, 0.314], [7.692, 2.664, 0.314], [6.153, 5.329, 0.314], [-1.538, 7.993, 0.314], [1.538, 2.664, 0.314], [0.0, 5.329, 0.314], [1.538, 7.993, 0.314], [4.615, 2.664, 0.314], [3.077, 5.329, 0.314], [0.0, 0.0, 2.206], [7.692, 2.664, 2.206], [6.153, 5.329, 2.206], [-1.538, 7.993, 2.206], [1.538, 2.664, 2.206], [0.0, 5.329, 2.206], [1.538, 7.993, 2.206], [4.615, 2.664, 2.206], [3.077, 5.329, 2.206], [1.538, 6.217, 2.831], [4.615, 0.888, 2.831], [3.077, 3.553, 2.831], [4.615, 6.217, 2.831], [7.692, 0.888, 2.831], [6.153, 3.553, 2.831], [-1.538, 6.217, 2.831], [1.538, 0.888, 2.831], [0.0, 3.553, 2.831], [1.542, 6.217, 4.72], [4.615, 0.891, 4.718], [3.08, 3.555, 4.712], [4.615, 6.218, 4.714], [7.694, 0.893, 4.723], [6.15, 3.555, 4.712], [-1.542, 6.217, 4.72], [1.536, 0.893, 4.723], [-0.0, 3.548, 4.72], [3.085, 7.11, 5.347], [6.154, 1.785, 5.345], [4.615, 4.444, 5.347], [-3.086, 7.11, 5.347], [-0.0, 1.776, 5.372], [-1.542, 4.434, 5.342], [-0.0, 7.105, 5.34], [3.076, 1.785, 5.345], [1.541, 4.434, 5.341], [-0.001, 7.103, 7.224], [1.543, 4.428, 7.222], [-1.544, 4.428, 7.223], [-3.091, 7.115, 7.232], [3.09, 7.115, 7.232], [3.077, 1.792, 7.23], [6.153, 1.791, 7.23], [4.614, 4.449, 7.237], [-0.001, 1.776, 7.282], [-0.001, 5.3, 7.821], [6.17, 0.016, 7.828], [3.059, 0.016, 7.828], [3.061, 5.342, 7.855], [-3.063, 5.342, 7.856], [4.615, 2.668, 7.875], [1.544, 2.662, 7.911], [7.684, 2.662, 7.913], [-4.616, 7.997, 7.938], [3.062, 0.022, 9.696], [-0.001, 5.28, 9.695], [6.166, 0.021, 9.697], [3.044, 5.344, 9.732], [-3.046, 5.344, 9.733], [4.615, 2.685, 9.795], [1.552, 2.652, 9.834], [7.677, 2.652, 9.836], [4.614, 7.987, 9.884], [-0.001, 7.099, 10.1], [4.614, 4.513, 10.261], [-1.528, 4.439, 10.436], [1.526, 4.438, 10.434], [3.099, 1.752, 10.459], [6.13, 1.752, 10.459], [-3.033, 7.104, 10.479], [3.033, 7.102, 10.48], [0.002, 1.782, 10.571], [4.614, 4.625, 12.12], [-0.004, 6.743, 12.291], [-1.488, 4.77, 12.503], [1.485, 4.768, 12.503], [6.133, 1.204, 12.532], [3.09, 1.204, 12.528], [1.356, 1.034, 12.649], [7.867, 1.026, 12.655], [6.015, 4.837, 12.719], [3.211, 4.858, 12.713], [-0.006, 2.798, 13.071], [-2.374, 7.004, 13.069], [2.369, 7.002, 13.073], [4.616, 2.789, 13.193], [4.61, 5.533, 14.338], [-0.006, 5.475, 14.402], [4.617, 0.219, 14.306], [0.002, 0.203, 14.291], [-2.27, 4.243, 14.596], [2.27, 4.247, 14.595], [2.326, 1.585, 14.593], [6.904, 1.585, 14.597], [2.31, 6.881, 15.797], [4.621, 2.854, 15.778], [-2.311, 6.887, 15.796], [0.007, 2.829, 15.755], [3.522, 0.862, 16.441], [0.998, 4.872, 16.456], [8.149, 0.859, 16.434], [5.616, 4.891, 16.418], [1.086, 0.855, 16.433], [-1.0, 4.872, 16.456], [5.71, 0.86, 16.44], [3.615, 4.888, 16.415], [2.3, 2.907, 17.12], [-0.001, 6.89, 17.088], [6.93, 2.916, 17.119], [4.616, 6.882, 17.087], [0.001, 1.533, 18.406], [-2.311, 5.518, 18.366], [4.62, 1.534, 18.401], [2.312, 5.511, 18.357], [2.31, 0.242, 18.458], [0.003, 4.245, 18.493], [6.924, 0.238, 18.457], [4.614, 4.249, 18.483], [4.62, 6.846, 19.761], [6.931, 2.81, 19.793], [0.005, 6.828, 19.76], [2.309, 2.815, 19.797], [5.614, 0.878, 20.419], [3.301, 4.884, 20.413], [0.999, 0.874, 20.429], [-1.307, 4.88, 20.409], [3.617, 0.879, 20.418], [1.318, 4.881, 20.416], [8.243, 0.878, 20.434], [5.93, 4.881, 20.404], [4.615, 2.956, 21.036], [2.312, 6.936, 21.022], [0.002, 2.939, 21.056], [-2.304, 6.926, 21.025], [2.307, 1.524, 22.361], [0.001, 5.53, 22.325], [6.924, 1.536, 22.348], [4.623, 5.533, 22.321], [4.62, 0.219, 22.458], [2.311, 4.225, 22.472], [0.014, 0.243, 22.493], [-2.299, 4.233, 22.447]]}}, {"contact_face": "(301)", "contact_strains_percent": [0.4, -4.2], "area_angstrom2": 41.0, "formula": "C45B13Si49W27", "electron_barrier_eV": 0.74, "hole_barrier_eV": 2.17, "interface_energy_J_per_m2": 2.67, "rough_electron_barrier_at_the_opposite_face_eV": 1.57, "k_mesh": [6, 4, 1], "largest_force_eV_per_angstrom": 0.11, "relaxation_settled": true, "thickest_mixed_layer_angstrom": 0.0, "contact_atoms": 40, "contact_atoms_over_3.6_angstrom_from_the_semiconductors": 25, "structure_from_the_learned_potential": {"lattice_angstrom": [[0.0, 5.329, 0.0], [-7.692, -2.664, 0.0], [-0.112, 1.124, 36.353]], "species": ["B", "W", "W", "B", "W", "W", "B", "W", "W", "B", "W", "Si", "Si", "Si", "Si", "C", "C", "C", "C", "C", "Si", "Si", "Si", "Si", "Si", "C", "C", "C", "C", "C", "Si", "Si", "Si", "Si", "Si", "C", "C", "C", "C", "C", "Si", "Si", "Si", "Si", "Si", "C", "C", "C", "C", "C", "Si", "Si", "Si", "Si", "Si", "C", "C", "C", "C", "C", "Si", "Si", "Si", "Si", "Si", "C", "C", "C", "C", "C", "Si", "Si", "Si", "Si", "Si", "C", "C", "C", "C", "C", "Si", "Si", "Si", "Si", "Si", "C", "C", "C", "C", "C", "Si", "Si", "Si", "Si", "Si", "C", "C", "C", "C", "C", "Si", "Si", "Si", "Si", "Si", "W", "W", "B", "W", "W", "B", "W", "W", "B", "W", "W", "B", "W", "W", "B", "W", "W", "B", "W", "W", "B", "W", "W", "B", "W", "W", "B", "W", "W"], "cartesian_positions_angstrom": [[-3.212, 3.049, -15.975], [-7.16, -0.467, -15.613], [-1.959, 1.185, -15.342], [-5.875, 3.08, -15.063], [-4.283, -0.556, -14.731], [-1.618, 3.954, -14.357], [-7.66, -2.276, -14.364], [-3.991, 2.218, -13.942], [-6.437, 1.25, -13.838], [-2.756, 0.38, -13.198], [-6.206, -1.443, -12.777], [-3.269, 3.816, -12.262], [-1.078, 0.864, -12.197], [-4.636, 0.597, -12.178], [-0.293, 3.134, -12.166], [-6.157, -1.749, -10.488], [-3.076, 3.581, -10.392], [-1.49, 0.866, -10.349], [-4.603, 0.884, -10.341], [-0.046, 3.532, -10.338], [-6.172, 1.811, -9.841], [-3.052, 1.777, -9.795], [-4.65, -0.903, -9.754], [-1.545, 4.437, -9.719], [-7.651, -0.907, -9.719], [-6.159, 1.782, -7.91], [-3.07, 1.78, -7.893], [-4.62, -0.894, -7.869], [-1.546, 4.438, -7.848], [-7.684, -0.894, -7.844], [-4.62, 2.659, -7.253], [-6.151, 0.009, -7.242], [-3.084, 0.002, -7.24], [-7.686, 2.658, -7.232], [-1.538, 2.659, -7.231], [-6.153, 0.005, -5.346], [-3.08, 0.002, -5.346], [-4.617, 2.662, -5.352], [0.001, -0.003, -5.34], [-1.541, 2.662, -5.34], [0.001, 1.776, -4.72], [-4.617, -0.889, -4.723], [-6.152, 1.776, -4.718], [-1.54, 4.441, -4.72], [-3.079, 1.776, -4.719], [0.0, 1.776, -2.831], [-4.615, -0.888, -2.831], [-6.153, 1.776, -2.831], [-1.538, 4.441, -2.831], [-3.077, 1.776, -2.831], [-1.538, 0.888, -2.204], [-6.153, -1.776, -2.204], [0.0, 3.553, -2.204], [-3.077, 3.553, -2.204], [-4.615, 0.888, -2.204], [-1.538, 0.888, -0.317], [-6.153, -1.776, -0.317], [0.0, 3.553, -0.317], [-3.077, 3.553, -0.317], [-4.615, 0.888, -0.317], [-6.153, 0.0, 0.314], [-3.077, 0.0, 0.314], [-4.615, 2.664, 0.314], [0.0, 0.0, 0.314], [-1.538, 2.664, 0.314], [-6.153, 0.0, 2.206], [-3.077, 0.0, 2.206], [-4.615, 2.664, 2.206], [0.0, 0.0, 2.206], [-1.538, 2.664, 2.206], [-1.538, 0.888, 2.831], [-6.153, -1.776, 2.831], [0.0, 3.553, 2.831], [-3.077, 3.553, 2.831], [-4.615, 0.888, 2.831], [-1.537, 0.89, 4.722], [-6.15, -1.776, 4.723], [-0.002, 3.554, 4.726], [-3.075, 3.553, 4.73], [-4.619, 0.888, 4.724], [0.006, 1.775, 5.338], [-4.614, -0.887, 5.35], [-6.157, 1.778, 5.346], [-1.538, 4.448, 5.349], [-3.08, 1.771, 5.34], [-7.679, -0.888, 7.23], [-3.082, 1.766, 7.233], [-6.159, 1.78, 7.245], [-4.617, -0.887, 7.252], [-1.538, 4.453, 7.255], [-1.535, 2.652, 7.817], [-4.616, 2.658, 7.861], [-7.68, -2.647, 7.877], [-3.09, 0.0, 7.882], [-6.154, 0.008, 7.875], [-1.526, 2.648, 9.68], [-4.614, 2.639, 9.747], [-6.152, 0.021, 9.785], [-7.659, -2.638, 9.792], [-3.101, -0.005, 9.795], [-1.525, 4.398, 10.226], [-4.677, -0.95, 10.423], [-3.056, 1.82, 10.432], [-6.115, 1.775, 10.435], [-7.695, -0.784, 10.437], [-2.941, -0.256, 12.159], [-0.274, 0.181, 12.189], [-6.264, 1.511, 12.576], [-2.558, 2.322, 12.942], [-5.058, 3.385, 13.021], [-1.393, 4.141, 13.604], [-7.433, -0.237, 13.568], [-4.786, 0.592, 13.873], [-3.14, 4.158, 14.273], [-7.049, 2.346, 14.648], [-1.873, 0.668, 14.812], [-5.784, -1.148, 15.137], [-1.513, 3.219, 15.643], [-4.132, 2.463, 15.552], [0.054, 1.512, 15.894], [-3.808, -0.28, 16.427], [-6.337, 0.64, 16.462], [-2.442, 1.507, 16.96], [-6.014, 3.294, 17.305], [-0.879, 5.087, 17.363], [-4.542, 1.513, 17.76], [-0.552, 2.426, 18.204], [-3.103, 3.295, 18.233], [-6.693, 1.508, 18.592], [-2.766, 0.666, 19.112], [-5.307, -0.273, 19.114], [-1.507, 4.162, 19.692], [-4.999, 2.453, 19.936], [-7.606, -2.111, 19.918]]}, "structure_relaxed_in_r2scan": {"lattice_angstrom": [[0.0, 5.329, 0.0], [-7.692, -2.664, 0.0], [-0.087, 1.182, 36.376]], "species": ["B", "W", "W", "B", "W", "W", "B", "W", "W", "B", "W", "Si", "Si", "Si", "Si", "C", "C", "C", "C", "C", "Si", "Si", "Si", "Si", "Si", "C", "C", "C", "C", "C", "Si", "Si", "Si", "Si", "Si", "C", "C", "C", "C", "C", "Si", "Si", "Si", "Si", "Si", "C", "C", "C", "C", "C", "Si", "Si", "Si", "Si", "Si", "C", "C", "C", "C", "C", "Si", "Si", "Si", "Si", "Si", "C", "C", "C", "C", "C", "Si", "Si", "Si", "Si", "Si", "C", "C", "C", "C", "C", "Si", "Si", "Si", "Si", "Si", "C", "C", "C", "C", "C", "Si", "Si", "Si", "Si", "Si", "C", "C", "C", "C", "C", "Si", "Si", "Si", "Si", "Si", "W", "W", "B", "W", "W", "B", "W", "W", "B", "W", "W", "B", "W", "W", "B", "W", "W", "B", "W", "W", "B", "W", "W", "B", "W", "W", "B", "W", "W"], "cartesian_positions_angstrom": [[-3.222, 3.018, -15.969], [-7.172, -0.528, -15.574], [-1.955, 1.143, -15.326], [-5.847, 3.05, -15.09], [-4.264, -0.589, -14.715], [-1.621, 3.899, -14.418], [-7.673, -2.313, -14.306], [-4.001, 2.167, -13.941], [-6.442, 1.214, -13.834], [-2.766, 0.327, -13.194], [-6.166, -1.49, -12.799], [-3.282, 3.782, -12.252], [-1.11, 0.988, -12.238], [-4.63, 0.579, -12.16], [-0.274, 3.172, -12.156], [-6.159, -1.741, -10.474], [-3.084, 3.584, -10.381], [-1.501, 0.876, -10.37], [-4.607, 0.879, -10.334], [-0.05, 3.535, -10.33], [-6.175, 1.811, -9.835], [-3.061, 1.781, -9.793], [-4.651, -0.9, -9.741], [-1.55, 4.446, -9.731], [-7.664, -0.905, -9.723], [-6.157, 1.786, -7.904], [-3.069, 1.784, -7.888], [-4.618, -0.889, -7.856], [-1.544, 4.447, -7.85], [-7.685, -0.89, -7.844], [-4.618, 2.664, -7.252], [-6.152, 0.012, -7.244], [-3.08, 0.008, -7.24], [-7.686, 2.663, -7.236], [-1.538, 2.667, -7.237], [-6.152, 0.006, -5.344], [-3.077, 0.005, -5.343], [-4.615, 2.663, -5.349], [0.002, -0.001, -5.34], [-1.54, 2.665, -5.341], [0.001, 1.778, -4.723], [-4.616, -0.887, -4.725], [-6.151, 1.778, -4.72], [-1.538, 4.442, -4.722], [-3.078, 1.778, -4.721], [0.0, 1.776, -2.831], [-4.615, -0.888, -2.831], [-6.153, 1.776, -2.831], [-1.538, 4.441, -2.831], [-3.077, 1.776, -2.831], [-1.538, 0.888, -2.204], [-6.153, -1.776, -2.204], [0.0, 3.553, -2.204], [-3.077, 3.553, -2.204], [-4.615, 0.888, -2.204], [-1.538, 0.888, -0.317], [-6.153, -1.776, -0.317], [0.0, 3.553, -0.317], [-3.077, 3.553, -0.317], [-4.615, 0.888, -0.317], [-6.153, 0.0, 0.314], [-3.077, 0.0, 0.314], [-4.615, 2.664, 0.314], [0.0, 0.0, 0.314], [-1.538, 2.664, 0.314], [-6.153, 0.0, 2.206], [-3.077, 0.0, 2.206], [-4.615, 2.664, 2.206], [0.0, 0.0, 2.206], [-1.538, 2.664, 2.206], [-1.538, 0.888, 2.831], [-6.153, -1.776, 2.831], [0.0, 3.553, 2.831], [-3.077, 3.553, 2.831], [-4.615, 0.888, 2.831], [-1.539, 0.888, 4.719], [-6.151, -1.78, 4.719], [-0.004, 3.552, 4.722], [-3.078, 3.549, 4.729], [-4.62, 0.883, 4.722], [0.004, 1.772, 5.338], [-4.616, -0.892, 5.354], [-6.159, 1.773, 5.344], [-1.541, 4.446, 5.348], [-3.082, 1.766, 5.345], [-7.683, -0.896, 7.225], [-3.085, 1.758, 7.235], [-6.162, 1.77, 7.233], [-4.621, -0.899, 7.252], [-1.542, 4.449, 7.248], [-1.539, 2.651, 7.817], [-4.625, 2.644, 7.871], [-7.68, -2.66, 7.872], [-3.098, -0.011, 7.897], [-6.154, 0.002, 7.879], [-1.538, 2.648, 9.674], [-4.628, 2.612, 9.746], [-6.16, 0.004, 9.779], [-7.661, -2.659, 9.791], [-3.127, -0.02, 9.822], [-1.53, 4.389, 10.248], [-4.719, -0.993, 10.487], [-3.065, 1.828, 10.457], [-6.119, 1.745, 10.484], [-7.71, -0.806, 10.38], [-2.866, -0.216, 12.19], [-0.247, 0.246, 12.185], [-6.253, 1.532, 12.605], [-2.543, 2.325, 12.952], [-5.037, 3.445, 13.009], [-1.345, 4.128, 13.603], [-7.383, -0.214, 13.693], [-4.759, 0.605, 13.908], [-3.135, 4.178, 14.256], [-7.04, 2.385, 14.646], [-1.862, 0.673, 14.83], [-5.744, -1.13, 15.156], [-1.523, 3.247, 15.682], [-4.108, 2.503, 15.581], [0.045, 1.548, 15.932], [-3.797, -0.238, 16.423], [-6.31, 0.666, 16.52], [-2.413, 1.532, 16.971], [-5.992, 3.322, 17.325], [-0.848, 5.125, 17.394], [-4.508, 1.548, 17.778], [-0.531, 2.473, 18.222], [-3.077, 3.323, 18.27], [-6.702, 1.544, 18.651], [-2.74, 0.695, 19.108], [-5.276, -0.22, 19.154], [-1.46, 4.186, 19.71], [-4.979, 2.479, 19.961], [-7.58, -2.079, 19.946]]}}], "notes_on_the_results": {"notes": ["the search could add or remove atoms at the chemical potentials given, as if from a reservoir, and the interface energy includes what that gained; had the two crystals been their only source, with pure elements left over, the same cells would give 3.21 J/m², or less if those elements reacted in turn"]}, "run_times": ["structure search with the learned potential PET-MAD, 6 runs (134 to 247 atoms): 631 to 1,590 s each on 16 vCPUs (AMD EPYC, Intel Xeon).", "r²SCAN relaxation in our DFT code, 4 runs (134 to 247 atoms): 276 to 449 s each on 16 vCPUs (Intel Xeon).", "r²SCAN single point in our DFT code (225 atoms): 949 s on 16 vCPUs (AMD EPYC).", "r²SCAN single point in our DFT code, 3 runs (134 to 247 atoms): 134 to 307 s each on 16 vCPUs (AMD EPYC, Intel Xeon)."]}